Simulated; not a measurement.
{"formula": "SrAu6Al", "space_group": "R-3m", "property": "orbital make-up of the electronic states", "method": {"name": "r²SCAN, with Löwdin's projections of the states", "program": "our DFT code", "known_error": "In our tests on 61 crystals, our DFT code and VASP agreed within 0.05 eV on a centre and 1 point on a share nine times in ten, but another choice of orbitals often changes a share by 10 to 60% of itself, and typically moves a centre by 0.1 eV, or by 0.3 for an early metal's d and 0.7 for a metal's p."}, "notes": ["Our DFT code projects the states on free atoms' orbitals, made orthogonal by Löwdin's method, and our own script averages over energy, so counts and shares are approximate.", "A shell's centre is the mean energy of the middle 80% of its filled states, over all its element's atoms, and its marks are the means around their 10% and 90% points. Its count includes its share of the bonds, so a formally empty shell has one too.", "Energies are from the Fermi level, and states are counted down to −12 eV, or −17 for Al 3p. A shell may have gaps between its marks, so its centre is a mean and needn't be a level. Weight in a distant band can pull a mark far out, and the centre too.", "Densities of states are of both spins, and are converged to about 5%, except beside narrow peaks and in dips. Those at the Fermi level are averaged over about 0.1 eV, so beside a steep edge they take in its tail.", "The empty d shell of Sr is projected on for the shares, and not for the counts.", "The d shell of Sr is wide enough to take in part of the neighbours' states, so its weight at the Fermi level can be too high.", "These states are calculated without spin–orbit coupling, which would split Au 5d."], "caution": "Some of these results are doubtful; see the notes after them.", "values": {"filled_shells": {"Au 5d": {"electrons_per_atom": 9.8, "centre_eV": -4.41, "lower_mark_eV": -5.9, "upper_mark_eV": -2.7}, "Al 3p": {"electrons_per_atom": 2.4, "centre_eV": -3.94, "lower_mark_eV": -6.8, "upper_mark_eV": -0.7}}, "states_at_the_fermi_level_per_eV_per_atom": 0.19, "mean_states_per_eV_per_atom_in_ranges_from_the_fermi_level": {"−1.5 to 0 eV": 0.29, "−0.3 to 0 eV": 0.19, "0 to 0.3 eV": 0.28, "0 to 1.5 eV": 0.32}, "shares_at_the_fermi_level_percent": {"Al 3p": 17, "Au 5d": 17, "Sr 4d": 11, "the rest": 55}, "states_at_the_fermi_level_per_eV_per_atom_of_its_element": {"Sr 4d": 0.16, "Au 5d": 0.043, "Al 3p": 0.26}}, "structure": {"cell": {"a": 6.917, "c": 12.657}, "sites": [["Sr", "3a", 0, 0, 0], ["Au", "18h", 0.1327, 0.8673, 0.2285], ["Al", "3b", 0, 0, 0.5]], "relaxed_in": "r²SCAN", "starting_structure": "a calculated one from the Alexandria database"}, "ground_state": {"method": "r²SCAN", "program": "our DFT code", "energy_above_hull_meV_per_atom": 62, "magnetic_order": "none"}, "notes_on_the_results": {"notes": ["Within 1.5 eV of the Fermi level the density of states, per eV and atom and averaged over about 0.1 eV, is highest (0.47) at the upper end of that range. Within 1.5 eV of the Fermi level it is lowest (0.18) at −0.15 eV.", "The rest of the states lies in shells that aren't named, such as most elements' outer s, or in no orbital, as between the atoms. At the Fermi level it is so large that the named shells are a poor description. Most metals' empty p shells aren't projected on, so their neighbours' counts and shares take in part of that weight."]}, "run_times": {"this_property": ["Our DFT code, r²SCAN single point with density of states, 2 runs (8 atoms, 7×7×7 k-mesh, 12×12×12 k-mesh for the density of states): 25 to 26 s each on 16 vCPUs (Intel Xeon).", "Of these, the runs added for the analysis of the shells (methods run: r²SCAN) used 6.7 vCPU-minutes.", "Of these, the runs added for the analysis of the Fermi level (methods run: r²SCAN) used 6.9 vCPU-minutes.", "A calculation may also rest on runs that weren't added for it."]}}